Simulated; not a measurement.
{"material": "P2₁/m Ta₂Se₃(10-1) on Fm-3m Au(110)", "family": "joints between two conductors", "design": {"substrate": "Au", "film": "Ta2Se3", "fit": 1}, "method": "One abrupt interface between two stoichiometric slabs in vacuum, at 0 K, with the film strained to the substrate. Indices are on the axes of each space group's standard setting. Each crystal was relaxed beforehand in r²SCAN+rVV10 in VASP. The learned potential PET-MAD ranked its faces and endings, and with D3 chose the arrangement, and but for magnetic metals and some other magnets set the film's thinning and inner displacements and each slab's far face, which DFT holds as they are. r²SCAN+rVV10 in our DFT code (PAW, 480 eV, dipole correction) relaxed up to 6 Å on each side of the interface, and the same atoms of each slab alone, for up to three pairs of endings. The values are those of the pair with the highest work of separation less the cost of its two cuts, which is the potential's less what the bare slabs gain in DFT.", "check_against_measurements": {"summary": "The works were compared with published values for 30 pairs. The 6 pairs of solid elements, whose values rest on estimated surface energies, were 0.27 J/m² off (root mean square), but the 24 of a metal on a carbide, nitride or boride, mostly measured as liquid drops and then raised by 28% (the median by which the solid metals' calculated surface energies exceed their liquids' measured surface tensions), were 1.3 J/m² too high on average, and their differences hardly beat predicting none (1.15 against 1.26 J/m²). The work functions of 41 faces, nearly all of elements, were 0.31 eV off, and 0.11 eV too low on average. Works between other compounds, and the distance, are unchecked. About a fifth of the library was added after this comparison: most of its magnets, ordered alloys and semimetals, every crystal of over 24 atoms, and those with Pr, Nd or a noble gas.", "properties": {"work of separation": {"bar": "missed, with an error in a change of 1.18 J/m², against a bar of 0.45 and 1.44 for predicting no change", "least_change_taken_as_resolved": "1.45 J/m²"}, "contact potential": {"bar": "missed, with an error in a change of 0.41 eV, against a bar of 0.30 and 0.82 for predicting no change", "least_change_taken_as_resolved": "0.45 eV"}}}, "warnings": ["Nothing tests how far the two crystals would react in time, or whether this interface could be grown. Other faces, endings or oxygen contents can give very different values."], "substrate": {"formula": "Au", "space_group": "Fm-3m", "lattice_lengths_A": [4.112, 4.112, 4.112], "face": "(110)", "cells_in_the_ending": 1, "outer_planes_before_relaxing": "Au, Au at 1.5 Å, Au at 2.9 Å", "bare_work_function_eV": 5.05}, "film": {"formula": "Ta2Se3", "space_group": "P2_1/m", "lattice_lengths_A": [6.552, 3.415, 9.216], "face": "(10-1)", "cells_in_the_ending": 1, "outer_planes_before_relaxing": "Se₂, Se at 0.5 Å, Ta at 0.8 Å, Ta₂ at 1.8 Å", "on_the_relaxed_bare_face": "each element's outermost atom lies at a depth of 0.0 Å for Se and 1.0 Å for Ta", "note": "The lattice lengths are the unstrained crystal's, and the bare levels the strained film's.", "bare_work_function_eV": 4.56}, "fit": "2 cells of Ta₂Se₃(10-1) on 6 of Au(110), with [010] along [1-1-1], in 71.7 Å² and 88 atoms; the film is strained by +4.3% and +1.6% in the plane and −1.9% along its normal", "values": {"work_of_separation_J_per_m2": 1.03, "shortest_distance_across_A": 2.55, "contact_potential_eV": -0.49}, "standard_errors": {}, "definitions": {"work_of_separation_J_per_m2": "The energy to part the interface into two relaxed slabs, with the film still strained.", "shortest_distance_across_A": "The shortest distance between an atom of the substrate and one of the film.", "contact_potential_eV": "The film's work function less the substrate's, on the bare faces that join."}, "search": ["the learned potential PET-MAD, with D3's dispersion, relaxed 32 placings, and has a work of separation of 0.99 J/m² for this one", "Ta₂Se₃ ends, before relaxing and in one cell of its face, in Se₂, Se at 0.5 Å, Ta at 0.8 Å, Ta₂ at 1.8 Å"], "other_endings": [], "bonding": "shortest distance across 2.55 Å (Se–Au, the film's atom first); contacts within 1.17 times their covalent radii and 0.7 Å of both atoms' shortest: Se–Au 8.4 per nm² at 2.55–2.98 Å, Ta–Au 2.8 per nm² at 2.99–3.00 Å", "structure": {"cell_A": [[5.815, 4.112, 0.0], [-5.815, 8.223, 0.0], [0.0, 0.0, 35.84]], "symbols": "Au Au Au Au Au Au Au Au Au Au Au Au Au Au Au Au Au Au Au Au Au Au Au Au Au Au Au Au Au Au Au Au Au Au Au Au Au Au Au Au Au Au Au Au Au Au Au Au Se Se Se Ta Ta Ta Ta Se Se Se Se Se Se Ta Ta Ta Ta Se Se Se Se Se Se Ta Ta Ta Ta Se Se Se Se Se Se Ta Ta Ta Ta Se Se Se", "substrate_atoms": 48, "positions_from_the_learned_potential_A": [[-1.45, 6.16, 7.12], [-2.9, 4.11, 8.38], [-1.45, 6.17, 9.96], [-2.91, 4.11, 11.38], [-1.44, 6.17, 12.85], [-2.89, 4.12, 14.27], [-1.37, 6.13, 15.83], [-2.88, 4.14, 17.07], [-1.45, 10.28, 7.12], [-2.9, 8.22, 8.38], [-1.45, 10.28, 9.96], [-2.91, 8.22, 11.38], [-1.46, 10.29, 12.84], [-2.92, 8.25, 14.25], [-1.52, 10.31, 15.79], [-2.89, 8.19, 17.01], [1.46, 2.05, 7.12], [-5.81, 8.22, 8.38], [1.46, 2.05, 9.96], [-5.81, 8.22, 11.38], [1.44, 2.08, 12.85], [5.8, 4.11, 14.31], [1.45, 2.08, 15.84], [-0.03, 12.28, 17.09], [1.46, 6.16, 7.12], [0.0, 4.11, 8.38], [1.46, 6.17, 9.96], [0.0, 4.11, 11.38], [1.46, 6.15, 12.86], [0.01, 4.1, 14.36], [1.42, 6.17, 15.85], [-0.02, 3.92, 17.36], [-4.35, 6.16, 7.12], [0.0, 8.22, 8.38], [-4.36, 6.17, 9.96], [0.0, 8.22, 11.38], [1.45, 10.28, 12.83], [-0.0, 8.2, 14.31], [-4.36, 6.17, 15.72], [0.04, 8.3, 17.12], [-1.45, 2.05, 7.12], [2.91, 4.11, 8.38], [-1.45, 2.05, 9.96], [2.91, 4.11, 11.38], [-1.45, 2.05, 12.86], [2.89, 4.13, 14.35], [4.35, 6.16, 15.82], [2.82, 4.31, 17.32], [-3.32, 7.74, 28.6], [2.04, 3.25, 28.72], [-1.19, 4.73, 28.35], [-0.78, 7.24, 27.82], [-2.66, 9.89, 27.07], [0.24, 2.7, 26.96], [-1.65, 5.38, 25.82], [-1.29, 7.95, 25.49], [1.36, 1.11, 25.34], [0.97, 4.75, 25.23], [-1.69, 5.41, 22.98], [-2.08, 9.07, 22.89], [0.55, 2.29, 22.54], [0.9, 4.84, 22.24], [-1.18, 7.36, 21.24], [-3.8, 8.65, 21.11], [-0.01, 3.01, 20.14], [0.34, 5.58, 19.82], [-2.85, 7.08, 19.34], [2.56, 2.44, 19.43], [-0.41, 9.79, 28.6], [4.94, 5.3, 28.72], [1.72, 6.78, 28.35], [2.13, 9.29, 27.82], [0.25, 11.94, 27.07], [3.15, 4.75, 26.96], [1.26, 7.43, 25.82], [1.62, 10.0, 25.49], [4.27, 3.17, 25.34], [3.88, 6.81, 25.23], [1.22, 7.5, 22.88], [0.75, 11.14, 22.64], [3.42, 4.33, 22.54], [3.82, 6.88, 22.24], [-3.64, 5.53, 21.22], [-1.25, 10.54, 21.03], [2.88, 5.06, 20.16], [3.27, 7.59, 19.76], [0.12, 8.99, 19.62], [5.5, 4.48, 19.59]], "relaxed_positions_A": [[-1.45, 6.16, 7.12], [-2.9, 4.11, 8.38], [-1.45, 6.17, 9.96], [-2.91, 4.11, 11.38], [-1.44, 6.16, 12.85], [-2.9, 4.11, 14.25], [-1.38, 6.13, 15.79], [-2.9, 4.13, 17.07], [-1.45, 10.28, 7.12], [-2.9, 8.22, 8.38], [-1.45, 10.28, 9.96], [-2.91, 8.22, 11.38], [-1.46, 10.29, 12.84], [-2.91, 8.24, 14.21], [-1.52, 10.32, 15.76], [-2.89, 8.2, 16.98], [1.46, 2.05, 7.12], [-5.81, 8.22, 8.38], [1.46, 2.05, 9.96], [-5.81, 8.22, 11.38], [1.44, 2.09, 12.85], [5.81, 4.11, 14.28], [1.45, 2.07, 15.78], [-0.01, 12.28, 17.06], [1.46, 6.16, 7.12], [0.0, 4.11, 8.38], [1.46, 6.17, 9.96], [0.0, 4.11, 11.38], [1.46, 6.16, 12.85], [0.01, 4.1, 14.31], [1.43, 6.16, 15.82], [-0.02, 3.95, 17.27], [-4.35, 6.16, 7.12], [0.0, 8.22, 8.38], [-4.36, 6.17, 9.96], [0.0, 8.22, 11.38], [1.44, 10.28, 12.84], [0.0, 8.2, 14.28], [-4.35, 6.16, 15.72], [0.02, 8.31, 17.08], [-1.45, 2.05, 7.12], [2.91, 4.11, 8.38], [-1.45, 2.05, 9.96], [2.91, 4.11, 11.38], [-1.45, 2.06, 12.87], [2.9, 4.15, 14.31], [4.34, 6.16, 15.82], [2.84, 4.24, 17.25], [-3.29, 7.69, 28.6], [2.07, 3.2, 28.72], [-1.16, 4.69, 28.35], [-0.75, 7.19, 27.82], [-2.63, 9.84, 27.07], [0.27, 2.65, 26.96], [-1.62, 5.33, 25.82], [-1.26, 7.9, 25.49], [1.39, 1.07, 25.34], [1.0, 4.71, 25.23], [-1.66, 5.38, 22.97], [-2.09, 9.05, 22.84], [0.55, 2.28, 22.52], [0.89, 4.82, 22.19], [-1.19, 7.33, 21.2], [-3.82, 8.64, 21.04], [-0.01, 3.03, 20.13], [0.34, 5.58, 19.74], [-2.86, 7.06, 19.3], [2.55, 2.48, 19.41], [-0.38, 9.75, 28.6], [4.97, 5.26, 28.72], [1.75, 6.74, 28.35], [2.16, 9.25, 27.82], [0.27, 11.9, 27.07], [3.18, 4.71, 26.96], [1.29, 7.39, 25.82], [1.65, 9.96, 25.49], [4.3, 3.12, 25.34], [3.91, 6.77, 25.23], [1.24, 7.48, 22.86], [0.77, 11.11, 22.63], [3.4, 4.35, 22.52], [3.84, 6.89, 22.21], [-3.59, 5.5, 21.19], [-1.27, 10.58, 21.0], [2.84, 5.06, 20.13], [3.3, 7.58, 19.72], [0.11, 8.99, 19.61], [5.48, 4.47, 19.55]], "largest_force_eV_per_A": 0.048}, "run_times": ["structure search with the learned potential PET-MAD and D3 (88 atoms): 122 s on 16 vCPUs (Intel Xeon).", "r²SCAN+rVV10 relaxation of a slab in our DFT code, 3 runs (40 to 88 atoms): 22 to 194 s each on 16 vCPUs (AMD EPYC).", "r²SCAN+rVV10 single point of a slab in our DFT code, 3 runs (40 to 88 atoms): 56 to 254 s each on 16 vCPUs (AMD EPYC, Intel Xeon)."]}